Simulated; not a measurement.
{"formula": "La2Pt4InSn", "space_group": "P-3m1", "property": "electric field gradients and quadrupole couplings", "method": {"name": "r²SCAN", "program": "dft", "known_error": "These runs use's own PAW data, which differ from the ground state's."}, "notes": ["The gradients are for atoms at rest. Vzz is the tensor's principal value of largest size. A coupling is the size of eQVzz/h, for the isotope's tabulated quadrupole moment Q (Stone, IAEA, INDC(NDS)-0833, 2021). A site's number counts its element's sites in the structure's order.", "Spin–orbit coupling is left out, which can move the gradients at and beside Pt, In and Sn. In our tests it moved some heavy elements' by next to nothing, and Bi's in Bi₂Se₃ by over half."], "caution": "Some of these results are doubtful; see the notes after them.", "structure": {"cell": {"a": 4.617, "c": 9.564}, "sites": [["La", "2d", "1/3", "2/3", 0.249], ["Pt", "2d", "1/3", "2/3", 0.5796], ["Pt", "2d", "1/3", "2/3", 0.9194], ["In", "1a", 0, 0, 0], ["Sn", "1b", 0, 0, 0.5]], "relaxed_in": "r²SCAN", "starting_structure": "a calculated one from the Open Quantum Materials Database"}, "values": {"sites": {"La": {"Vzz_1e21_V_per_m2": -7.52, "asymmetry": 0.0, "isotope": "139La", "quadrupole_coupling_size_MHz": 37.4, "highest_NQR_line_MHz": 8.02}, "Pt1": {"Vzz_1e21_V_per_m2": 5.93, "asymmetry": 0.0, "Vzz_axis": "along c"}, "Pt2": {"Vzz_1e21_V_per_m2": 3.71, "asymmetry": 0.0, "Vzz_axis": "along c"}, "In": {"Vzz_1e21_V_per_m2": 16.0, "asymmetry": 0.0, "isotope": "115In", "quadrupole_coupling_size_MHz": 300, "highest_NQR_line_MHz": 49.9}, "Sn": {"Vzz_1e21_V_per_m2": 10.5, "asymmetry": 0.0}}}, "ground_state": {"method": "r²SCAN", "program": "dft", "energy_above_hull_meV_per_atom": 32, "magnetic_order": "none"}, "notes_on_the_results": {"notes": ["At Pt2, a coarser mesh of k-points changes the gradient by 6%.", "By Löwdin's projections in the DFT code, Pt1's d orbitals hold 9.06 electrons, and dxy + dx²−y² − (dxz + dyz)/2 − dz² is −0.09, with z along the axis of Vzz; Pt2's d orbitals hold 9.08 electrons, and dxy + dx²−y² − (dxz + dyz)/2 − dz² is −0.07, with z along the axis of Vzz. These counts move charge from anions to cations, so they compare only between sites with like neighbours, and to about 0.03 electron. A positive imbalance makes Vzz more positive, but uneven p orbitals, which aren't counted, often outweigh it.", "The gradient at Pt1 and Pt2 is what is left of large parts that cancel.", "At La, In and Sn, a coarser mesh of k-points may change the gradient by up to a quarter, or by 0.04 × 10²¹ V/m² where it is small.", "We haven't compared a gradient at Pt1 and Pt2 with measurement, so the known error doesn't cover it."]}, "run_times": {"this_property": ["r²SCAN single point with electric field gradients (8 atoms, 2,916 k-points): 77 s on 4 vCPUs (Intel Xeon).", "r²SCAN single point with electric field gradients on a coarser k-mesh as a check (8 atoms, 1,125 k-points): 65 s on 4 vCPUs (Intel Xeon).", "r²SCAN single point (8 atoms, 576 k-points): 26 s on 4 vCPUs (AMD EPYC).", "Together these used 11 vCPU-minutes."]}}